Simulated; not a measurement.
{"formula": "KRh(SO4)2", "space_group": "C2/m", "property": "Bader charges", "method": {"name": "r²SCAN, with Bader's analysis of the density", "program": "our DFT code", "known_error": "In our tests on over 100 crystals, our DFT code's and VASP's mean charges of an element differed by 0.01 e in the median, and by about 0.3 e at most, in perchlorates, where our DFT code's match a calculation with all the electrons."}, "notes": ["Sites are numbered by element in the order of the structure's list, and are given only where an element's atoms differ by 0.05 e or more.", "A Bader charge is not an oxidation state: in a salt it's usually smaller, and in an alloy it also counts how the atoms share the space.", "Our own script averages the atoms' charges, and gives any maximum of the density on a bond between two like atoms of a non-metal or metalloid to those atoms.", "The remaining notes are on the crystal's structure and ground state.", "In our tests on compounds of Rh, Ir, Pd, Pt or Au with oxygen or a halogen, the gap in r²SCAN was typically 30 to 50% narrower than HSE06's, which may itself be too wide."], "values": {"mean_charges_e": {"K": 0.91, "Rh": 1.58, "S": 4.06, "O": -1.33}, "charges_of_unlike_sites_e": {"O1": -1.31, "O2": -1.4, "O3": -1.3}, "mean_basin_volumes_Å3": {"K": 19.9, "Rh": 11.7, "S": 3.6, "O": 14.8}}, "structure": {"cell": {"a": 7.977, "b": 5.181, "c": 7.874, "beta": 96.44}, "sites": [["K", "2a", 0, 0, 0], ["Rh", "2c", 0, 0, 0.5], ["S", "4i", 0.3783, 0, 0.6963], ["O", "4i", 0.2544, 0, 0.5418], ["O", "4i", 0.3109, 0, 0.8591], ["O", "8j", 0.0107, 0.2659, 0.3111]], "relaxed_in": "r²SCAN", "starting_structure": "a calculated one, made by putting other elements into a structure from the Materials Project or the Crystallography Open Database and relaxing it with the learned potential PET-OMat"}, "ground_state": {"method": "r²SCAN", "program": "our DFT code", "energy_above_hull_meV_per_atom": 0, "magnetic_order": "none"}, "notes_on_the_results": {"notes": ["The basins leave out 3% of the cell, where the density is under 0.001 electrons per bohr³."]}, "run_times": {"this_property": ["Our DFT code, r²SCAN single point with Bader charges (12 atoms, 256 k-points): 36 s on 4 vCPUs (Intel Xeon)."]}}